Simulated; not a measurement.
{"material": "amorphous Ni₅₅N₃₁Si₁₄", "nominal_atomic_percent": {"N": 31.0, "Ni": 55.0, "Si": 14.0}, "how_its_cells_were_made": "The learned potential PET-MAD-S 1.6 cooled 6 melts of about 100 atoms (starting temperature 2000 to 2200 K) at 44 to 49 K/ps, with its pressure corrected to DFT's, to 45% of their starting temperature, and then to 300 K in a few ps. VASP, in r²SCAN at one k-point, without spin, then relaxed each glass's atoms and volume at 0 K. Springs keep nitrogen atoms from pairing while a cell is hot, so a real melt might lose that nitrogen as gas. So fast a quench leaves more disorder than a real glass has, and the composition may really crystallise or unmix. A quench can leave far fewer Si–N bonds than a sputtered film has.", "cell": "Number 4 of 6. One cell's values scatter about the glass's.", "atoms_in_the_cell": {"N": 32, "Ni": 56, "Si": 14}, "structure": {"method": "A learned potential's quench, relaxed in r²SCAN by VASP.", "cubic_cell_side_angstrom": 10.296, "positions_angstrom": {"N": [[2.85, 6.22, 2.23], [6.95, 5.0, 9.11], [1.54, 1.52, 3.48], [9.59, 6.19, 3.17], [3.75, 2.32, 0.33], [7.11, 1.4, 9.02], [7.96, 9.98, 1.26], [4.47, 10.19, 2.01], [0.95, 4.0, 2.27], [0.62, 8.94, 1.83], [4.36, 7.09, 0.03], [0.4, 8.24, 5.18], [0.79, 2.61, 10.1], [2.5, 4.88, 10.1], [9.54, 4.83, 0.38], [2.69, 3.26, 8.17], [5.65, 10.25, 6.17], [6.1, 2.17, 1.66], [5.27, 6.85, 6.67], [8.97, 2.33, 1.72], [2.17, 3.87, 4.89], [3.07, 6.95, 8.1], [8.12, 10.14, 4.32], [4.99, 4.67, 1.16], [7.21, 6.49, 1.18], [2.63, 0.28, 6.66], [7.34, 4.9, 5.79], [3.69, 3.14, 3.07], [4.05, 9.86, 9.05], [5.05, 3.31, 5.69], [5.42, 6.44, 3.34], [7.23, 4.36, 2.99]], "Ni": [[2.14, 8.19, 4.53], [6.77, 3.51, 4.7], [0.71, 0.04, 2.89], [4.92, 6.78, 8.5], [6.75, 4.15, 7.55], [3.67, 0.34, 0.33], [8.03, 10.28, 9.71], [0.91, 4.04, 6.17], [7.92, 8.29, 4.79], [2.07, 2.01, 7.0], [5.87, 1.74, 6.03], [6.01, 8.46, 6.54], [4.42, 3.14, 7.5], [3.93, 9.84, 5.57], [7.06, 6.75, 9.59], [8.33, 2.24, 8.06], [3.08, 8.26, 9.51], [2.75, 5.14, 8.14], [8.84, 3.91, 6.37], [3.0, 0.72, 2.69], [0.28, 3.36, 8.3], [5.68, 9.01, 9.22], [6.25, 0.26, 1.77], [3.55, 7.54, 6.43], [6.82, 0.25, 7.65], [5.25, 5.2, 6.0], [7.22, 8.3, 1.37], [9.37, 7.26, 9.05], [7.9, 6.3, 6.88], [5.51, 1.86, 9.67], [4.41, 0.67, 7.64], [1.32, 9.22, 6.61], [9.09, 6.36, 1.33], [1.38, 9.86, 0.47], [1.32, 7.26, 8.02], [4.65, 8.57, 1.13], [10.08, 7.98, 3.22], [0.13, 1.11, 9.16], [8.33, 5.54, 4.33], [8.72, 4.75, 9.01], [8.59, 0.7, 2.76], [9.29, 10.27, 7.37], [0.22, 6.34, 5.12], [0.66, 5.49, 9.67], [9.46, 8.9, 0.76], [5.4, 4.32, 9.48], [9.79, 9.88, 5.0], [2.29, 0.01, 8.55], [9.61, 7.94, 6.69], [8.19, 1.46, 5.24], [1.0, 5.89, 2.64], [2.14, 7.99, 1.97], [1.73, 0.64, 5.06], [2.67, 5.69, 5.3], [6.27, 10.08, 4.41], [4.13, 9.05, 3.43]], "Si": [[7.72, 8.46, 8.05], [2.43, 3.14, 9.87], [1.89, 3.16, 3.32], [10.17, 3.36, 1.13], [10.12, 1.89, 6.44], [6.16, 8.03, 3.36], [10.14, 5.66, 7.37], [3.72, 6.76, 3.64], [4.62, 3.02, 1.64], [0.28, 9.15, 8.89], [7.52, 2.8, 2.36], [6.23, 5.46, 2.16], [3.86, 3.86, 4.63], [3.62, 5.74, 0.77]]}}, "density": {"method": "The volume that VASP's r²SCAN gave after the learned potential's quench.", "known_error": "Against 31 measured amorphous metals it was 3% high on average, and its root-mean-square error in a change was 9%.", "g_per_cm3": 6.28}, "resistivity": {"method": "Calculated by the Kubo–Greenwood formula, in r²SCAN without spin, by our plane-wave PAW DFT code, at 500 eV on a shifted 3×3×3 mesh. The formula's delta function is broadened to a half-width of 0.1 eV at 1/e of its height. The conductivity is averaged over the axes. The structure is VASP's relaxed one, with no thermal motion, so the temperature enters only by the Fermi function. Spin–orbit coupling, localisation beyond the cell, and a real sample's impurities, voids and surfaces are left out.", "known_error": "It narrowly missed our bar on 93 measured amorphous metals with under 40% of Mn, Fe and Co. It was about 10% low on average, and the root-mean-square error of the logarithm was 26% (32% among films), against 53% for one constant. By a split made afterwards, the 71 that are based on transition metals give 21% against 28%, with 83% of clearly different pairs in the right order, where our bar is 85%. All ten that measure over 300 µΩ cm came out at 0.4 to 0.7 of that. Only one of the 93 held nitrogen, and none was a boride or phosphide of an early transition metal.", "cautions": ["Some of these results are doubtful; see the notes after them."], "at_300_k_microohm_cm": 305.0, "at_other_broadenings_microohm_cm": {"0.05 eV": 341.0, "0.2 eV": 279.0, "0.4 eV": 248.0}, "notes_on_the_results": {"cautions": ["In this cell, the program found no broadening at which the conductivity is level at 300 K.", "The ten checked alloys that were calculated at over 200 µΩ cm came out at 0.5 to 1.4 of their measured values, and mostly too low."]}}, "density_of_states": {"method": "Our sums over the same levels, in r²SCAN without spin, by our plane-wave PAW DFT code, each broadened by exp(−x²/s²) with s = 0.15 eV, and counting both spins.", "known_error": "It wasn't checked against measurements. A measured Sommerfeld coefficient is larger than the bare one, by the electrons' coupling to vibrations and spins.", "at_the_fermi_level_per_ev_and_atom": 0.49}, "run_times": ["r²SCAN ground state and Kubo–Greenwood sums in our DFT code (102 atoms): 165 s on 16 vCPUs (AMD EPYC)."]}